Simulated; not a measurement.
{"formula": "MgMnV(PO4)2F2", "space_group": "P-1", "property": "band gap", "method": {"name": "HSE06, without phonons or spin–orbit coupling", "program": "dft", "known_error": "In our tests on 44 magnetic insulators of 3d metals, HSE06 missed the measured gap, mostly an edge of absorption, by 0.7 eV on average, and was usually too wide."}, "notes": ["Whether the gap is direct is judged in the zone of the magnetic cell, which is twice as large as the crystal's primitive cell and folds its bands.", "HSE06 can hold up moments and open a false gap in a compound that is really a metal, as many with one d electron or a mixed valence are.", "The remaining notes are on the crystal's structure and ground state.", "r²SCAN+U can choose the wrong magnetic order, or give one to a crystal that really has none."], "values": {"band_gap_eV": 1.52, "gap_type": "direct", "least_direct_gap_eV": 1.52, "sizes_of_the_largest_moments_within_atomic_spheres_μB": {"Mn": 4.19, "V": 0.82}}, "structure": {"cell": {"a": 5.205, "b": 5.374, "c": 7.269, "alpha": 69.09, "beta": 70.59, "gamma": 89.32}, "sites": [["Mg", "1a", 0, 0, 0], ["Mn", "1c", 0, 0.5, 0], ["V", "1f", 0.5, 0, 0.5], ["P", "2i", 0.389, 0.6331, 0.2519], ["O", "2i", 0.1764, 0.6901, 0.1443], ["O", "2i", 0.318, 0.2816, 0.9099], ["O", "2i", 0.3466, 0.3351, 0.3884], ["O", "2i", 0.346, 0.8175, 0.3823], ["F", "2i", 0.1693, 0.8909, 0.7505]], "relaxed_in": "r²SCAN+U (U = 1.7 eV on Mn and 1 eV on V)", "starting_structure": "a calculated one from the Materials Project"}, "ground_state": {"method": "r²SCAN+U", "program": "dft", "energy_above_hull_meV_per_atom": 50, "band_gap_eV": 0.45, "magnetic_order": "antiferromagnetic"}, "run_times": {"this_property": ["HSE06 single point with band energies (30 atoms, 24 k-points, bands at 6 k-points, spin-polarised): 1.7 min on 16 vCPUs (AMD EPYC)."]}}